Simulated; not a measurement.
{"formula": "Sc2Se2S", "space_group": "C2/m", "property": "surface energy and band edges", "of": {"face": "(0 1 0)", "termination": "ScSe2, with Sc2S2 at 1.87 Å beneath it as cut"}, "method": {"name": "r²SCAN on a slab, with HSE06 for the band edges that are marked so", "program": "dft", "known_error": "In our tests on ten faces, ionisation energies were on average 0.4 eV off in HSE06 and 0.8 in r²SCAN, and up to 1.1 and 1.7 too low (MgO), and seven faces' affinities 0.3 and 0.4 eV off on average, and up to 0.9 and 1.2; the surface energy is untested."}, "notes": ["The cut breaks 9.9 Sc–Se (2.76 Å) bonds per nm², for the two new faces together.", "The slab is bare and stoichiometric. A learned potential (PET-OMat) chose its cut and starting positions, from which r²SCAN relaxed it, with its middle held. A reconstruction may have been missed."], "structure": {"cell": {"a": 6.524, "b": 11.458, "c": 6.487, "beta": 107.19}, "sites": [["Sc", "2a", 0, 0, 0], ["Sc", "2d", 0, 0.5, 0.5], ["Sc", "4g", 0, 0.3376, 0], ["Se", "8j", 0.2422, 0.164, 0.252], ["S", "4i", 0.2746, 0, 0.7685]], "relaxed_in": "r²SCAN", "starting_structure": "a calculated one, made by putting other elements into a structure from the Materials Project or the Crystallography Open Database and relaxing it with the learned potential PET-OMat", "slab": {"atoms": 40, "thickness_A": 22.9, "surface_cell": {"a": 6.49, "b": 6.52, "gamma": 107.2}}}, "values": {"surface_energy_J_per_m2": 0.47, "ionisation_energy_eV": 5.5, "electron_affinity_eV": 4.49, "ionisation_energy_hse06_eV": 5.75, "electron_affinity_hse06_eV": 4.22, "gap_at_face_eV": 1.01, "tensile_surface_stress_averaged_over_directions_N_per_m": 0.1, "outer_atoms_move_out_from_slab_middle_A": {"Sc": -0.29, "Se": 0.07}}, "ground_state": {"method": "r²SCAN", "program": "dft", "energy_above_hull_meV_per_atom": 8, "magnetic_order": "none"}, "notes_on_the_results": {"notes": ["The remaining notes are on the crystal's structure and ground state.", "At its size, the gap in r²SCAN is typically 20 to 40% too narrow, by our tests, and can be under half the real one."]}, "run_times": {"this_property": ["The learned potential PET-OMat, first guess at the structure, which DFT may not use (10 atoms): 7 s on 4 vCPUs (Intel Xeon).", "The learned potential PET-OMat, screening and relaxations of candidate slabs, 3 runs (at most 128 atoms): from 35 s (1 face) to 3.8 min (17 faces) on 16 vCPUs, summing to 5.0 min.", "r²SCAN relaxation in a fixed cell, 6 runs (cell with vacuum): from 11 s (30 atoms, 9 k-points, 5 steps) to 38 s (60 atoms, 4 k-points, 5 steps) on 16 vCPUs (AMD EPYC), summing to 2.4 min.", "r²SCAN single point, 7 runs (cell with vacuum): from 14 s (40 atoms, 4 k-points) to 28 s (60 atoms, 6 k-points) on 16 vCPUs, summing to 2.4 min.", "r²SCAN single point, 5 runs: from 5 s (10 atoms, 60 k-points) to 41 s (40 atoms, 4 k-points, cell with vacuum) on 4 vCPUs (AMD EPYC), summing to 87 s.", "r²SCAN single point with band energies, 3 runs (cell with vacuum): from 49 s (60 atoms, 6 k-points, bands at 14 k-points) to 77 s (40 atoms, 16 k-points, bands at 20 k-points) on 16 vCPUs, summing to 3.0 min.", "r²SCAN single point with band energies, 2 runs (10 atoms, bands at 1 k-point): 9 s (30 k-points) and 13 s (80 k-points) on 4 vCPUs (AMD EPYC).", "HSE06 single point with band energies (10 atoms, 80 k-points, bands at 2 k-points): 23 s on 16 vCPUs (AMD EPYC).", "HSE06 single point, 3 runs (4 k-points, cell with vacuum): from 6.2 min (30 atoms) to 70 min (40 atoms) on 16 vCPUs (AMD EPYC), summing to 2.3 h.", "Together these used 41 vCPU-hours.", "These runs were for 3 cuts of its faces together."]}}